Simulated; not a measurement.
{"formula": "Ti2V2O7", "space_group": "C2/m", "property": "surface energy and band edges", "of": {"face": "(1 1 1)", "termination": "O, with O at 0.27 Å and V at 0.46 Å beneath it as cut"}, "method": {"name": "r²SCAN+U (U = 1.4 eV on Ti and 1 eV on V) on a slab", "program": "dft"}, "notes": ["The cut breaks 5.0 Ti–O (1.91 Å) and 5.0 V–O (1.98 Å) bonds per nm², for the two new faces together.", "In the slab, the orbitals that have a U started from the crystal's own filling. The free atoms were slightly shaken. The outer ions' other fillings weren't searched, and one may lie lower.", "The slab is bare and stoichiometric. A learned potential (PET-OMat) chose its cut and starting positions, from which r²SCAN+U relaxed it.", "The remaining notes are on the crystal's structure and ground state.", "In our tests on oxides, the gap in r²SCAN with a U missed measured ones by 0.5 eV on average, and was about as often too wide as too narrow.", "r²SCAN+U can choose the wrong magnetic order, or give one to a crystal that really has none."], "caution": "Some of these results are doubtful; see the notes after them.", "values": {"surface_energy_J_per_m2": null, "ionisation_energy_eV": null, "electron_affinity_eV": null}, "structure": {"cell": {"a": 6.231, "b": 8.45, "c": 5.125, "beta": 98.86}, "sites": [["Ti", "4i", 0.2597, 0, 0.3989], ["V", "4g", 0, 0.3115, 0], ["O", "2c", 0, 0, 0.5], ["O", "4i", 0.4307, 0, 0.7421], ["O", "8j", 0.2333, 0.1845, 0.2061]], "relaxed_in": "r²SCAN+U (U = 1.4 eV on Ti and 1 eV on V)", "starting_structure": "a calculated one from the Alexandria database", "slab": {"atoms": 88, "thickness_A": 13.4, "surface_cell": {"a": 8.66, "b": 9.88, "gamma": 68.6}}}, "ground_state": {"method": "r²SCAN+U", "program": "dft", "energy_above_hull_meV_per_atom": 89, "magnetic_order": "antiferromagnetic"}, "notes_on_the_results": {"notes": ["The slab, or the cell that it's set against, may not have kept the crystal's state of spins and orbitals. So its figures are unreliable, and none is given as a value."], "on_the_method": {"known_error": "None applies, since it gives no value."}}, "run_times": {"this_property": ["The learned potential PET-OMat, first guess at the structure, which DFT may not use (22 atoms): 11 s on 4 vCPUs (AMD EPYC).", "The learned potential PET-OMat, screening and relaxations of candidate slabs, 4 runs: from 80 s (at most 96 atoms, 1 face) to 7.0 min (at most 96 atoms, 9 faces) on 16 vCPUs, summing to 16 min.", "r²SCAN+U relaxation in a fixed cell, 7 runs (spin-polarised): from 52 s (22 atoms, 40 k-points, 10 steps) to 4.0 min (44 atoms, 12 k-points, cell with vacuum, 17 steps) on 16 vCPUs (AMD EPYC), summing to 18 min.", "r²SCAN+U single point, 8 runs (spin-polarised): from 10 s (22 atoms, 48 k-points) to 1.7 min (66 atoms, 18 k-points, cell with vacuum) on 16 vCPUs (AMD EPYC), summing to 7.0 min.", "r²SCAN+U single point (22 atoms, 40 k-points, spin-polarised): 43 s on 4 vCPUs (AMD EPYC).", "r²SCAN+U single point with band energies (22 atoms, 36 k-points, bands at 1 k-point, spin-polarised): 26 s on 4 vCPUs (AMD EPYC).", "HSE06 single point with band energies (22 atoms, 36 k-points, bands at 4 k-points, spin-polarised): 61 s on 16 vCPUs (AMD EPYC).", "Together these used 11 vCPU-hours.", "These runs were for 4 cuts of its faces together."]}}